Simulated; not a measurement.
{"formula": "Mn2Cr13S20", "space_group": "P-1", "property": "orbital make-up of the electronic states", "method": {"name": "r²SCAN, with Löwdin's projections of the states", "program": "our DFT code", "known_error": "In our tests on 61 crystals, our DFT code and VASP agreed within 0.05 eV on a centre and 1 point on a share nine times in ten, but another choice of orbitals often changes a share by 10 to 60% of itself, and typically moves a centre by 0.1 eV, or by 0.3 for an early metal's d and 0.7 for a metal's p."}, "notes": ["Our DFT code projects the states on free atoms' orbitals, made orthogonal by Löwdin's method, and our own script averages over energy, so counts and shares are approximate.", "A shell's centre is the mean energy of the middle 80% of its filled states, over all its element's atoms, and its marks are the means around their 10% and 90% points. Its count includes its share of the bonds, so a formally empty shell has one too.", "Energies are from the Fermi level, and states are counted down to −12 eV, or −17 for Cr 3d and S 3p. A shell may have gaps between its marks, so its centre is a mean and needn't be a level. Weight in a distant band can pull a mark far out, and the centre too.", "Densities of states are of both spins, and are converged to about 5%, except beside narrow peaks and in dips. Those at the Fermi level are averaged over about 0.1 eV, so beside a steep edge they take in its tail.", "The rest of the states lies in shells that aren't named, such as most elements' outer s, or in no orbital, as between the atoms. Most metals' empty p shells aren't projected on, so their neighbours' counts and shares take in part of that weight.", "The remaining notes are on the crystal's structure and ground state.", "r²SCAN can give a metal moments that are too large, or that the real one lacks, and can choose the wrong order.", "r²SCAN's large moments on Cr made several metals' volumes over 5% too large in our tests."], "caution": "The crystal's structure or ground state is in some doubt; see the notes after the results.", "values": {"filled_shells": {"Mn 3d": {"electrons_per_atom": 5.3, "centre_eV": -3.8, "lower_mark_eV": -5.5, "upper_mark_eV": -1.7}, "Cr 3d": {"electrons_per_atom": 4.7, "centre_eV": -3.12, "lower_mark_eV": -6.4, "upper_mark_eV": -1.5}, "S 3p": {"electrons_per_atom": 4.7, "centre_eV": -4.3, "lower_mark_eV": -6.3, "upper_mark_eV": -2.0}}, "states_at_the_fermi_level_per_eV_per_atom": 0.12, "mean_states_per_eV_per_atom_in_ranges_from_the_fermi_level": {"−1.5 to 0 eV": 0.21, "−0.3 to 0 eV": 0.15, "0 to 0.3 eV": 0.24, "0 to 1.5 eV": 0.55}, "shares_at_the_fermi_level_percent": {"Cr 3d": 68, "S 3p": 22, "Mn 3d": 2, "the rest": 8}, "states_at_the_fermi_level_per_eV_per_atom_of_its_element": {"Mn 3d": 0.034, "Cr 3d": 0.22, "S 3p": 0.045}}, "structure": {"cell": {"a": 8.398, "b": 8.286, "c": 9.141, "alpha": 76.46, "beta": 75.05, "gamma": 87.15}, "sites": [["Mn", "2i", 0.1925, 0.1925, 0.1977], ["Cr", "1a", 0, 0, 0], ["Cr", "2i", 0.0503, 0.5339, 0.8099], ["Cr", "2i", 0.1497, 0.6631, 0.3902], ["Cr", "2i", 0.2571, 0.7289, 0.0092], ["Cr", "2i", 0.3517, 0.8643, 0.5877], ["Cr", "2i", 0.3988, 0.3999, 0.4018], ["Cr", "2i", 0.4498, 0.9341, 0.2129], ["S", "2i", -0.0011, 0.2551, 0.805], ["S", "2i", 0.0944, 0.375, 0.3953], ["S", "2i", 0.1073, 0.825, 0.8055], ["S", "2i", 0.1949, 0.9386, 0.4018], ["S", "2i", 0.2027, 0.4555, 0.9998], ["S", "2i", 0.2974, 0.5725, 0.5924], ["S", "2i", 0.3046, 0.0201, 0.003], ["S", "2i", 0.3931, 0.1424, 0.5994], ["S", "2i", 0.4072, 0.6557, 0.2024], ["S", "2i", 0.501, 0.7707, 0.7913]], "relaxed_in": "r²SCAN", "starting_structure": "a calculated one from the Materials Project"}, "ground_state": {"method": "r²SCAN", "program": "our DFT code", "energy_above_hull_meV_per_atom": 16, "magnetic_order": "antiferromagnetic", "kind_of_order_is_decided_in_this_method": false}, "notes_on_the_results": {"notes": ["Within 1.5 eV of the Fermi level the density of states, per eV and atom and averaged over about 0.1 eV, is highest (0.91) at +0.90 eV. Unaveraged, it is under 0.002, as in a gap or a very light band, from about −1.03 to −0.58 eV.", "The remaining notes are on the crystal's structure and ground state.", "The magnetic order is undecided, since the lowest states are too close to rank with confidence.", "Against the structure on which the magnetic orders were first compared, the lowest one's relaxation strains the crystal by up to 2.0% and shifts atoms by up to 0.10 Å.", "The ground state's bands, in r²SCAN, touch or overlap only slightly, and that functional can close a real gap."]}, "run_times": {"this_property": ["Our DFT code, r²SCAN single point with density of states (70 atoms, 60 k-points, 280-point k-mesh for the density of states, spin-polarised): 34 min on 16 vCPUs (AMD EPYC)."]}}